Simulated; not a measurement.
{"formula": "VSeBr", "space_group": "C2/m", "property": "magnetocrystalline anisotropy and orbital moments", "method": {"name": "r²SCAN with spin–orbit coupling, in the projected form, by second variation", "program": "dft", "known_error": "Our tests hardly cover such a crystal, and so don't give its error. r²SCAN has no unique form for spins that can tilt. On 60 random magnets with small cells, in the DFT code but with older PAW data and coarser k-meshes, the spin–orbit part in its multicollinear form, which we trust less, differed from the projected form's by a median of 21%, and had the other sign for 6. In the projected form, second variation came within 10% of self-consistent runs for 56 of the 58 of those that had both."}, "notes": ["The anisotropy is for 0 K, and includes the dipolar energy. We haven't tested the orbital moments against measurements.", "The remaining notes are on the crystal's structure and ground state.", "Without a U, the gap in r²SCAN+rVV10 of a compound with moments on an open d shell can be several times too narrow.", "r²SCAN+rVV10 can choose the wrong magnetic order, or give one to a crystal that really has none."], "caution": "Some of these results are doubtful; see the notes after them.", "values": {"anisotropy_constant_MJ_per_m3": 0.1, "anisotropy_energy_meV_per_magnetic_atom": 0.045, "easy_axis": "b", "hard_axis": "[401]", "direction_is_clear_of_the_known_error": false, "spin_magnetisation_T": 0.33, "orbital_moments_μB": {"spins along b": {"V": -0.018, "Se": 0.01, "Br": 0.003}, "spins along [0.02 0 1]": {"V": -0.01, "Se": 0.006, "Br": 0.002}}}, "structure": {"cell": {"a": 12.654, "b": 3.638, "c": 6.161, "beta": 99.57}, "sites": [["V", "4i", 0.2485, 0, 0.2929], ["Se", "4i", 0.3761, 0, 0.6297], ["Br", "4i", 0.138, 0, 0.8794]], "relaxed_in": "r²SCAN+rVV10", "starting_structure": "a calculated one from the Alexandria database"}, "ground_state": {"method": "r²SCAN+rVV10", "program": "dft", "energy_above_hull_meV_per_atom": 0, "magnetic_order": "ferromagnetic"}, "notes_on_the_results": {"notes": ["These values may be far off, even in sign, since it is an insulator whose V has 1 of one spin's d orbitals, and none of the other's, over 80% full.", "Spin–orbit coupling is added to the collinear state by second variation. In r²SCAN the spin moments within atomic spheres are V 1.85, Se −0.13, Br −0.03 μB. Without spin–orbit coupling, and on a rough k-mesh, the gap is about 0.7 eV.", "The easiest direction comes out as b. Spins along [0.02 0 1] cost 0.045 meV per magnetic atom more, and along [401], the hardest, 0.265. The barrier between the first two is K = 0.103 MJ/m³. K is less than semilocal functionals usually miss by in an insulator, so which direction is easier isn't settled.", "In meV per magnetic atom, the energy along [0.02 0 1] less that along b is made of +0.045 from spin–orbit coupling in second variation and +0.000 from the dipolar fields between the atoms (without a sample's shape). Half the change in each element's spin–orbit energy is V +0.010, Se +0.035, Br +0.000. That splits what two elements cause together equally between them, and would add up to the first part if second order were exact.", "Orbital moments are means over a site's atoms, projected on orthogonalised (Löwdin) atomic orbitals, in second variation, and positive where parallel to the atom's spin.", "The anisotropy field 2|K|/M would be 0.77 T and the hardness 1.08, but no field, magnetic hardness or energy product is given as a value, since K's sign isn't settled.", "The dipolar part is summed over the spin density of the run without spin–orbit coupling. It leaves out each atom's field on itself, taking an atom to be all the points that lie nearest to it.", "In its projected form, r²SCAN sees the spin density only along the direction that is being tested, so a tilt of the spins away from that direction has no exchange field.", "The finest k-mesh has 960 points, with a smearing of 0.05 eV. The directions are compared by their free energies at that smearing. The PAW data and the cutoff, of 495 eV, are the defaults of the DFT code."]}, "run_times": {"this_property": ["r²SCAN single point (6 atoms, 120 k-points, spin-polarised): 21 s on 4 vCPUs (Intel Xeon).", "NumPy and SciPy, dipolar sum over the spin density: 6 s on 4 vCPUs (Intel Xeon).", "r²SCAN single point with force-theorem magnetic anisotropy, continued from the converged state, 2 runs (6 atoms, 120 k-points, spin-polarised): 58 s and 2.9 min (960-point k-mesh for the non-self-consistent bands) on 4 vCPUs (Intel Xeon).", "Together these used 17 vCPU-minutes."]}}